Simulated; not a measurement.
{"formula": "C11H9CdN7O4", "space_group": "P-1", "property": "effective masses", "method": {"name": "r²SCAN+rVV10 without spin–orbit coupling or phonons, as the bare bands' conductivity masses, averaged over each edge's carriers at 300 K", "program": "The DFT code and BoltzTraP2 26.3.1"}, "notes": ["A carrier's mass is the harmonic mean over directions.", "The distance to the next band is the least at one k-point, among the states within 0.1 eV of the edge.", "A density-of-states mass gives the effective density of states at 300 K, and can lie under the conductivity mass where a band isn't parabolic.", "Coordinates of k are in the reciprocal axes of the conventional cell.", "The remaining notes are on the crystal's structure and ground state.", "In a crystal of molecules, the gap in r²SCAN+rVV10 was typically 35 to 45% narrower than by G₀W₀ in our tests."], "caution": "Some of these results are doubtful; see the notes after them.", "structure": {"cell": {"a": 7.613, "b": 9.521, "c": 10.593, "alpha": 111.08, "beta": 89.76, "gamma": 112.7}, "sites": [["Cd", "2i", 0.1389, 0.1993, 0.1548], ["C", "2i", 0.0637, 0.4191, 0.8427], ["C", "2i", 0.2043, 0.6915, 0.9355], ["C", "2i", 0.2312, 0.5486, 0.9199], ["C", "2i", 0.2431, 0.5955, 0.2546], ["C", "2i", 0.2617, 0.6712, 0.6129], ["C", "2i", 0.2657, 0.5206, 0.5875], ["C", "2i", 0.3437, 0.7662, 0.302], ["C", "2i", 0.3838, 0.2694, 0.6212], ["C", "2i", 0.4353, 0.788, 0.7006], ["C", "2i", 0.4662, 0.1682, 0.6362], ["C", "2i", 0.4989, 0.5627, 0.331], ["O", "2i", 0.0291, 0.1563, 0.3552], ["O", "2i", 0.1085, 0.9714, 0.2251], ["O", "2i", 0.1972, 0.0239, 0.961], ["O", "2i", 0.3219, 0.264, 0.9619], ["N", "2i", 0.0324, 0.6535, 0.8722], ["N", "2i", 0.05, 0.025, 0.3351], ["N", "2i", 0.0531, 0.514, 0.1849], ["N", "2i", 0.2991, 0.119, 0.9036], ["N", "2i", 0.3178, 0.4967, 0.2699], ["N", "2i", 0.4349, 0.5514, 0.6574], ["N", "2i", 0.4601, 0.2846, 0.273], ["H", "2i", 0.018, 0.2872, 0.8086], ["H", "2i", 0.1501, 0.6961, 0.5756], ["H", "2i", 0.1671, 0.3961, 0.524], ["H", "2i", 0.2345, 0.2186, 0.576], ["H", "2i", 0.3001, 0.82, 0.9886], ["H", "2i", 0.2778, 0.843, 0.2877], ["H", "2i", 0.3557, 0.5411, 0.9597], ["H", "2i", 0.3786, 0.0366, 0.6013], ["H", "2i", 0.4867, 0.9207, 0.7476]], "relaxed_in": "r²SCAN+rVV10", "starting_structure": "a measured one from the Crystallography Open Database"}, "values": {"electron_mass_mₑ": 6.3, "electron_masses_by_direction_mₑ": {"at 14° from [01−1]": 4.4, "at 24° from [111]": 6.7, "at 16° from [1−1−1]": 10}, "electron_density_of_states_mass_mₑ": 6.8, "effective_density_of_conduction_states_at_300_K_per_cm3": 4.5e+20, "conduction_bottom_at": "near k = (−0.45, 0.1, 0.25)", "distance_to_the_next_conduction_band_eV": 0.01, "hole_mass_mₑ": 13, "hole_masses_by_direction_mₑ": {"at 18° from c": 6.2, "at 8° from a": 26, "at 18° from the normal to the ac plane": 34}, "hole_density_of_states_mass_mₑ": 11, "effective_density_of_valence_states_at_300_K_per_cm3": 9.1e+20, "valence_top_at": "zone-boundary point k = (0, 0.5, −0.5)", "distance_to_the_next_valence_band_eV": 0.0}, "ground_state": {"method": "r²SCAN+rVV10", "program": "dft", "energy_above_hull_meV_per_atom": 406, "magnetic_order": "none"}, "notes_on_the_results": {"notes": ["HSE06 puts the valence top at zone-boundary point k = (0.5, −0.5, 0), so the holes' masses may differ from these.", "The remaining notes are on the crystal's structure and ground state.", "Its volume ends 6% smaller than in the measured structure from which it began. The calculation leaves out thermal and zero-point expansion."], "on_the_method": {"known_error": "We have no test on crystals of molecules or on bands as narrow as its electrons' and holes', whose masses depend strongly on the functional, and whose real carriers often hop as small polarons."}}, "run_times": {"this_property": ["r²SCAN+rVV10 single point with band energies, 6 runs (64 atoms, 18 k-points): from 12 s (bands at 2 k-points) to 3.0 min (bands at 320 k-points) on 16 vCPUs (Intel Xeon), summing to 7.4 min.", "BoltzTraP2, band interpolation and Boltzmann transport (64 atoms, 13 bands, 382 irreducible k-points): 8 s on 4 vCPUs (AMD EPYC).", "Together these used 2.0 vCPU-hours."]}}